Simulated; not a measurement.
{"series": "Splitting the dimer of InBrZ2, in the gas", "what_changes": "the ligand Z", "about": "These values are gathered from the members' own records, and the series may have further members that aren't given here. A pair of members is compared in the methods that have both. The methods disagree on it if two put it in opposite orders, each by more than any stated margin, and it's otherwise too close to tell if one is within that margin. Signs are counted likewise. A percentage is null where the mean size is within the margin. Agreement between methods doesn't show that they're right.", "quantities": [{"quantity": "the reaction's enthalpy at 298 K, in kJ/mol", "methods_and_checks": ["Single points, in Gaussian bases, on PBE0-D3(BJ) structures, with shared vibrational and spin–orbit terms. CCSD(T) is in a triple-zeta basis, with MP2's correction to quadruple zeta. A member may never have been made. The check that follows covers only the members that are marked as within it. On 20 measured enthalpies of splitting dimers (halides of Li, Na, K, Al, Ga, In, Sn and Fe, and Al2Me6), ωB97M-V is off by a mean of 5 kJ/mol (3.1%), and passes the marks that were set beforehand."], "members": [{"member": "InH2Br (Z = H)", "note": "The dimer is bridged by 2 Br.", "ωB97M-V": 120.1, "PBE0-D3(BJ)": 119.9, "r²SCAN-D4": 124.0, "ωB97M(2)": 122.7, "CCSD(T)": 122.4}, {"member": "InMe2Br (Z = Me)", "note": "It's within the check. The dimer is bridged by 2 Br.", "ωB97M-V": 124.6, "PBE0-D3(BJ)": 122.9, "r²SCAN-D4": 125.9, "ωB97M(2)": 126.2, "CCSD(T)": 127.8}, {"member": "InCl2Br (Z = Cl)", "note": "It's within the check. The dimer is bridged by 2 Cl.", "ωB97M-V": 123.5, "PBE0-D3(BJ)": 120.2, "r²SCAN-D4": 124.4, "ωB97M(2)": 126.4, "CCSD(T)": 124.3}], "agreement": {"margin": 4.0, "all methods": {"on_each_member's_sign": {"agree": 3, "disagree": 0}, "on_each_pair's_order": {"agree": 0, "disagree": 0, "too_close_to_tell": 3}}, "PBE0-D3(BJ) against ωB97M-V": {"on_each_member's_sign": {"agree": 3, "disagree": 0}, "on_each_pair's_order": {"agree": 0, "disagree": 0, "too_close_to_tell": 3}, "mean_difference": -1.73, "mean_absolute_difference_as_percent_of_the_mean_size": 1.4, "mean_absolute_difference_in_changes_between_members_as_percent_of_their_mean_size": null}, "r²SCAN-D4 against ωB97M-V": {"on_each_member's_sign": {"agree": 3, "disagree": 0}, "on_each_pair's_order": {"agree": 0, "disagree": 0, "too_close_to_tell": 3}, "mean_difference": 2.03, "mean_absolute_difference_as_percent_of_the_mean_size": 1.7, "mean_absolute_difference_in_changes_between_members_as_percent_of_their_mean_size": null}, "ωB97M(2) against ωB97M-V": {"on_each_member's_sign": {"agree": 3, "disagree": 0}, "on_each_pair's_order": {"agree": 0, "disagree": 0, "too_close_to_tell": 3}, "mean_difference": 2.37, "mean_absolute_difference_as_percent_of_the_mean_size": 1.9, "mean_absolute_difference_in_changes_between_members_as_percent_of_their_mean_size": null}, "CCSD(T) against ωB97M-V": {"on_each_member's_sign": {"agree": 3, "disagree": 0}, "on_each_pair's_order": {"agree": 1, "disagree": 0, "too_close_to_tell": 2}, "mean_difference": 2.1, "mean_absolute_difference_as_percent_of_the_mean_size": 1.7, "mean_absolute_difference_in_changes_between_members_as_percent_of_their_mean_size": null}}}]}